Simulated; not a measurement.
{"material": "amorphous Ba₀.₇Si₀.₃O₀.₉₅N₀.₂₄ on GaN", "family": "amorphous insulators on GaN and silicon carbide", "design": {"channel": "GaN", "host": "Ba", "guest": "Si", "share": 0.3, "nitrogen": 0.2}, "what": "one periodic stack of amorphous Ba₀.₇Si₀.₃O₀.₉₅N₀.₂₄ and GaN(0001), with two interfaces", "formula": "Ba35Ga120H18N134O53Si15", "method": "Quenched from the melt with the learned potential PET-MAD, and partly relaxed in r²SCAN with the channel's inner planes held. The barriers use this stack's line-up, HSE06 edges for the channel, and dielectric-dependent PBE0 edges for the vibrating glass. The channel is two mirrored halves, whose backs are capped with hydrogen and face each other across a gap.", "check_against_measurements": {"summary": "Barriers for holes were compared with 18 photoemission values from three groups, mostly of simple oxides on GaN. A change of insulator within one group's values was 0.63 eV off, against 1.03 eV for predicting no change, but among the metal oxides alone it was hardly better than predicting no change. Barriers for electrons failed the same check (1.6 eV off, no better than no change), and oxynitrides, the interface's own dipole and the other properties are unchecked.", "properties": {"barrier for holes": {"bar": "missed, with an error in a change of 0.63 eV, where 0.5 was allowed and predicting no change gives 1.03", "least_change_taken_as_resolved": "0.65 eV"}}, "failed": {"barrier for electrons": "an error in a change of 1.63 eV, against a bar of 0.50 and 1.60 for predicting no change"}}, "known_limit": "Against 12 measured cases on GaN and SiC, ten of this method's conduction edges were within about 0.8 eV, as often high as low. MgO's was about 3 eV too low, and that of an oxide of Al and Ti 1.5 eV too high. So a change in the barrier for electrons between insulators was no better than predicting none.", "caveats": ["By our own rule, a cell is partly crystallised if its cations' strongest Bragg peak is over half a perfect crystal's. Glassy ones have 0.15 to 0.4 of it, and some lie between.", "The hybrid's gaps of these glasses can miss those of real films by about 2 eV either way. Silica's is 9.9 eV against a measured 8.9 (Afanas'ev and Stesmans, 2000), and MgO's barriers on GaN are 2.3 eV for holes and 0.1 for electrons, against a measured 1.2 and 2.8 (Supardan and colleagues, 2019)."], "quench_ps": 13.8, "partly_crystallised": false, "strongest_bragg_peak_of_the_cations": 0.219, "barriers_ev": {"electrons": 1.159, "holes": -0.398}, "r2scan_gap_at_one_k_point_ev": 0.147, "largest_force_left_ev_angstrom": 0.315, "structure_from_learned_potential": {"lattice_angstrom": [[9.567, 5.524, 0.0], [-9.567, 5.524, 0.0], [0.0, 0.0, 52.32]], "sites_fractional": [["Ga", 0.0062, 0.501, 0.536], ["Ga", 0.1686, 0.8327, 0.5367], ["Ga", 0.0002, 0.0049, 0.5366], ["Ga", 0.1689, 0.3336, 0.5356], ["Ga", 0.3356, 0.6702, 0.5352], ["Ga", 0.3276, 0.1628, 0.5379], ["Ga", 0.5056, 0.4974, 0.5384], ["Ga", 0.6636, 0.834, 0.5355], ["Ga", 0.5011, 0.0006, 0.5365], ["Ga", 0.6609, 0.3263, 0.535], ["Ga", 0.834, 0.6685, 0.5285], ["Ga", 0.8349, 0.1665, 0.5349], ["N", 0.1665, 0.6669, 0.5229], ["N", 0.3333, 0.9984, 0.5246], ["N", 0.1646, 0.1667, 0.5228], ["N", 0.3387, 0.5018, 0.5252], ["N", 0.5003, 0.8352, 0.5226], ["N", 0.4966, 0.3293, 0.5242], ["N", 0.6664, 0.6675, 0.5236], ["N", 0.8321, 0.998, 0.524], ["N", 0.6676, 0.1651, 0.5227], ["N", 0.8339, 0.4987, 0.5254], ["N", 0.0024, 0.8371, 0.5247], ["N", 0.0016, 0.3342, 0.5239], ["Ga", 0.1672, 0.6671, 0.4862], ["Ga", 0.3341, 0.0006, 0.4872], ["Ga", 0.1671, 0.167, 0.4864], ["Ga", 0.3342, 0.5002, 0.4872], ["Ga", 0.4997, 0.8341, 0.4861], ["Ga", 0.4984, 0.3324, 0.487], ["Ga", 0.6637, 0.6665, 0.4858], ["Ga", 0.8333, 0.9997, 0.4866], ["Ga", 0.6661, 0.1654, 0.4861], ["Ga", 0.8335, 0.4974, 0.486], ["Ga", 0.0033, 0.8368, 0.486], ["Ga", 0.0006, 0.3332, 0.4865], ["N", 0.0, 0.5, 0.4744], ["N", 0.1667, 0.8333, 0.4744], ["N", 0.0, 0.0, 0.4744], ["N", 0.1667, 0.3333, 0.4744], ["N", 0.3333, 0.6667, 0.4744], ["N", 0.3333, 0.1667, 0.4744], ["N", 0.5, 0.5, 0.4744], ["N", 0.6667, 0.8333, 0.4744], ["N", 0.5, 0.0, 0.4744], ["N", 0.6667, 0.3333, 0.4744], ["N", 0.8333, 0.6667, 0.4744], ["N", 0.8333, 0.1667, 0.4744], ["Ga", 0.0, 0.5, 0.437], ["Ga", 0.1667, 0.8333, 0.437], ["Ga", 0.0, 0.0, 0.437], ["Ga", 0.1667, 0.3333, 0.437], ["Ga", 0.3333, 0.6667, 0.437], ["Ga", 0.3333, 0.1667, 0.437], ["Ga", 0.5, 0.5, 0.437], ["Ga", 0.6667, 0.8333, 0.437], ["Ga", 0.5, 0.0, 0.437], ["Ga", 0.6667, 0.3333, 0.437], ["Ga", 0.8333, 0.6667, 0.437], ["Ga", 0.8333, 0.1667, 0.437], ["N", 0.1667, 0.6667, 0.4248], ["N", 0.3333, 1.0, 0.4248], ["N", 0.1667, 0.1667, 0.4248], ["N", 0.3333, 0.5, 0.4248], ["N", 0.5, 0.8333, 0.4248], ["N", 0.5, 0.3333, 0.4248], ["N", 0.6667, 0.6667, 0.4248], ["N", 0.8333, 1.0, 0.4248], ["N", 0.6667, 0.1667, 0.4248], ["N", 0.8333, 0.5, 0.4248], ["N", 0.0, 0.8333, 0.4248], ["N", 1.0, 0.3333, 0.4248], ["Ga", 0.1667, 0.6667, 0.3873], ["Ga", 0.3333, 1.0, 0.3873], ["Ga", 0.1667, 0.1667, 0.3873], ["Ga", 0.3333, 0.5, 0.3873], ["Ga", 0.5, 0.8333, 0.3873], ["Ga", 0.5, 0.3333, 0.3873], ["Ga", 0.6667, 0.6667, 0.3873], ["Ga", 0.8333, 1.0, 0.3873], ["Ga", 0.6667, 0.1667, 0.3873], ["Ga", 0.8333, 0.5, 0.3873], ["Ga", 0.0, 0.8333, 0.3873], ["Ga", 1.0, 0.3333, 0.3873], ["N", 0.0, 0.5, 0.3751], ["N", 0.1667, 0.8333, 0.3751], ["N", 0.0, 0.0, 0.3751], ["N", 0.1667, 0.3333, 0.3751], ["N", 0.3333, 0.6667, 0.3751], ["N", 0.3333, 0.1667, 0.3751], ["N", 0.5, 0.5, 0.3751], ["N", 0.6667, 0.8333, 0.3751], ["N", 0.5, 0.0, 0.3751], ["N", 0.6667, 0.3333, 0.3751], ["N", 0.8333, 0.6667, 0.3751], ["N", 0.8333, 0.1667, 0.3751], ["Ga", 0.0, 0.5, 0.3377], ["Ga", 0.1667, 0.8333, 0.3377], ["Ga", 0.0, 0.0, 0.3377], ["Ga", 0.1667, 0.3333, 0.3377], ["Ga", 0.3333, 0.6667, 0.3377], ["Ga", 0.3333, 0.1667, 0.3377], ["Ga", 0.5, 0.5, 0.3377], ["Ga", 0.6667, 0.8333, 0.3377], ["Ga", 0.5, 0.0, 0.3377], ["Ga", 0.6667, 0.3333, 0.3377], ["Ga", 0.8333, 0.6667, 0.3377], ["Ga", 0.8333, 0.1667, 0.3377], ["N", 0.1667, 0.6667, 0.3255], ["N", 0.3333, 1.0, 0.3255], ["N", 0.1667, 0.1667, 0.3255], ["N", 0.3333, 0.5, 0.3255], ["N", 0.5, 0.8333, 0.3255], ["N", 0.5, 0.3333, 0.3255], ["N", 0.6667, 0.6667, 0.3255], ["N", 0.8333, 1.0, 0.3255], ["N", 0.6667, 0.1667, 0.3255], ["N", 0.8333, 0.5, 0.3255], ["N", 0.0, 0.8333, 0.3255], ["N", 1.0, 0.3333, 0.3255], ["H", 0.3333, 1.0, 0.306], ["H", 0.1667, 0.1667, 0.306], ["H", 0.3333, 0.5, 0.306], ["H", 0.5, 0.8333, 0.306], ["H", 0.6667, 0.6667, 0.306], ["H", 0.6667, 0.1667, 0.306], ["H", 0.8333, 0.5, 0.306], ["H", 0.0, 0.8333, 0.306], ["H", 1.0, 0.3333, 0.306], ["Ga", 0.9955, 0.4952, 0.9965], ["Ga", 0.1672, 0.8293, 0.9975], ["Ga", 0.0049, 0.0183, 0.0015], ["Ga", 0.1494, 0.3119, 0.0023], ["Ga", 0.3306, 0.6575, 0.9965], ["Ga", 0.3355, 0.1658, 0.9977], ["Ga", 0.5027, 0.4908, 0.9953], ["Ga", 0.6659, 0.8486, 0.9995], ["Ga", 0.5061, 0.9985, 0.009], ["Ga", 0.6665, 0.3288, 0.9996], ["Ga", 0.8326, 0.682, 0.9959], ["Ga", 0.8535, 0.1612, 0.0034], ["N", 0.1645, 0.6612, 0.01], ["N", 0.3356, 0.9977, 0.0115], ["N", 0.1785, 0.165, 0.015], ["N", 0.3289, 0.4882, 0.009], ["N", 0.4914, 0.8238, 0.0132], ["N", 0.5026, 0.3299, 0.0121], ["N", 0.6602, 0.6703, 0.0094], ["N", 0.832, 0.9915, 0.0157], ["N", 0.6788, 0.1665, 0.012], ["N", 0.832, 0.5059, 0.009], ["N", 0.0048, 0.8418, 0.01], ["N", 0.9995, 0.34, 0.0142], ["Ga", 0.1666, 0.6655, 0.0481], ["Ga", 0.33, 0.0, 0.0497], ["Ga", 0.1686, 0.1664, 0.0509], ["Ga", 0.3339, 0.4985, 0.0479], ["Ga", 0.4987, 0.8286, 0.0506], ["Ga", 0.4995, 0.3333, 0.049], ["Ga", 0.6656, 0.6663, 0.0478], ["Ga", 0.8328, 0.998, 0.0516], ["Ga", 0.6706, 0.1701, 0.0506], ["Ga", 0.8342, 0.5021, 0.0479], ["Ga", 0.0002, 0.834, 0.0484], ["Ga", 0.0009, 0.3361, 0.0507], ["N", 0.0, 0.5, 0.0619], ["N", 0.1667, 0.8333, 0.0619], ["N", 0.0, 0.0, 0.0619], ["N", 0.1667, 0.3333, 0.0619], ["N", 0.3333, 0.6667, 0.0619], ["N", 0.3333, 0.1667, 0.0619], ["N", 0.5, 0.5, 0.0619], ["N", 0.6667, 0.8333, 0.0619], ["N", 0.5, 0.0, 0.0619], ["N", 0.6667, 0.3333, 0.0619], ["N", 0.8333, 0.6667, 0.0619], ["N", 0.8333, 0.1667, 0.0619], ["Ga", 0.0, 0.5, 0.0993], ["Ga", 0.1667, 0.8333, 0.0993], ["Ga", 0.0, 0.0, 0.0993], ["Ga", 0.1667, 0.3333, 0.0993], ["Ga", 0.3333, 0.6667, 0.0993], ["Ga", 0.3333, 0.1667, 0.0993], ["Ga", 0.5, 0.5, 0.0993], ["Ga", 0.6667, 0.8333, 0.0993], ["Ga", 0.5, 0.0, 0.0993], ["Ga", 0.6667, 0.3333, 0.0993], ["Ga", 0.8333, 0.6667, 0.0993], ["Ga", 0.8333, 0.1667, 0.0993], ["N", 0.1667, 0.6667, 0.1115], ["N", 0.3333, 1.0, 0.1115], ["N", 0.1667, 0.1667, 0.1115], ["N", 0.3333, 0.5, 0.1115], ["N", 0.5, 0.8333, 0.1115], ["N", 0.5, 0.3333, 0.1115], ["N", 0.6667, 0.6667, 0.1115], ["N", 0.8333, 1.0, 0.1115], ["N", 0.6667, 0.1667, 0.1115], ["N", 0.8333, 0.5, 0.1115], ["N", 0.0, 0.8333, 0.1115], ["N", 1.0, 0.3333, 0.1115], ["Ga", 0.1667, 0.6667, 0.1489], ["Ga", 0.3333, 1.0, 0.1489], ["Ga", 0.1667, 0.1667, 0.1489], ["Ga", 0.3333, 0.5, 0.1489], ["Ga", 0.5, 0.8333, 0.1489], ["Ga", 0.5, 0.3333, 0.1489], ["Ga", 0.6667, 0.6667, 0.1489], ["Ga", 0.8333, 1.0, 0.1489], ["Ga", 0.6667, 0.1667, 0.1489], ["Ga", 0.8333, 0.5, 0.1489], ["Ga", 0.0, 0.8333, 0.1489], ["Ga", 1.0, 0.3333, 0.1489], ["N", 0.0, 0.5, 0.1612], ["N", 0.1667, 0.8333, 0.1612], ["N", 0.0, 0.0, 0.1612], ["N", 0.1667, 0.3333, 0.1612], ["N", 0.3333, 0.6667, 0.1612], ["N", 0.3333, 0.1667, 0.1612], ["N", 0.5, 0.5, 0.1612], ["N", 0.6667, 0.8333, 0.1612], ["N", 0.5, 0.0, 0.1612], ["N", 0.6667, 0.3333, 0.1612], ["N", 0.8333, 0.6667, 0.1612], ["N", 0.8333, 0.1667, 0.1612], ["Ga", 0.0, 0.5, 0.1986], ["Ga", 0.1667, 0.8333, 0.1986], ["Ga", 0.0, 0.0, 0.1986], ["Ga", 0.1667, 0.3333, 0.1986], ["Ga", 0.3333, 0.6667, 0.1986], ["Ga", 0.3333, 0.1667, 0.1986], ["Ga", 0.5, 0.5, 0.1986], ["Ga", 0.6667, 0.8333, 0.1986], ["Ga", 0.5, 0.0, 0.1986], ["Ga", 0.6667, 0.3333, 0.1986], ["Ga", 0.8333, 0.6667, 0.1986], ["Ga", 0.8333, 0.1667, 0.1986], ["N", 0.1667, 0.6667, 0.2108], ["N", 0.3333, 1.0, 0.2108], ["N", 0.1667, 0.1667, 0.2108], ["N", 0.3333, 0.5, 0.2108], ["N", 0.5, 0.8333, 0.2108], ["N", 0.5, 0.3333, 0.2108], ["N", 0.6667, 0.6667, 0.2108], ["N", 0.8333, 1.0, 0.2108], ["N", 0.6667, 0.1667, 0.2108], ["N", 0.8333, 0.5, 0.2108], ["N", 0.0, 0.8333, 0.2108], ["N", 1.0, 0.3333, 0.2108], ["H", 0.3333, 1.0, 0.2303], ["H", 0.1667, 0.1667, 0.2303], ["H", 0.3333, 0.5, 0.2303], ["H", 0.5, 0.8333, 0.2303], ["H", 0.6667, 0.6667, 0.2303], ["H", 0.6667, 0.1667, 0.2303], ["H", 0.8333, 0.5, 0.2303], ["H", 0.0, 0.8333, 0.2303], ["H", 1.0, 0.3333, 0.2303], ["N", 0.5329, 0.0067, 0.5734], ["Ba", 0.7948, 0.9383, 0.6163], ["N", 0.1696, 0.0074, 0.8216], ["O", 0.8703, 0.6685, 0.7777], ["O", 0.884, 0.7697, 0.6239], ["O", 0.7655, 0.6594, 0.7312], ["Si", 0.1786, 0.1699, 0.7409], ["O", 0.4424, 0.3405, 0.6844], ["N", 0.2832, 0.1407, 0.5721], ["O", 0.6288, 0.2782, 0.9646], ["O", 0.2191, 0.3317, 0.7335], ["N", 0.7991, 0.5025, 0.8766], ["O", 0.3141, 0.1561, 0.7479], ["Ba", 0.4311, 0.4168, 0.8812], ["Si", 0.999, 0.1461, 0.894], ["Ba", 0.162, 0.6443, 0.9323], ["O", 0.0527, 0.1087, 0.7623], ["O", 0.8245, 0.175, 0.5703], ["Ba", 0.0614, 0.7478, 0.7373], ["O", 0.1434, 0.1757, 0.6126], ["O", 0.8804, 0.0048, 0.9107], ["Ba", 0.5991, 0.7227, 0.9414], ["O", 0.0748, 0.5211, 0.7915], ["O", 0.6612, 0.2934, 0.5698], ["Ba", 0.4516, 0.2084, 0.6081], ["Ba", 0.7512, 0.3784, 0.7914], ["Ba", 0.6485, 0.2097, 0.6598], ["Si", 0.7323, 0.6501, 0.7626], ["Si", 0.1749, 0.6689, 0.5826], ["N", 0.5191, 0.4609, 0.9589], ["O", 0.3554, 0.4868, 0.6566], ["Ba", 0.1755, 0.0098, 0.8702], ["Ba", 0.5621, 0.3272, 0.7299], ["O", 0.9976, 0.7238, 0.9057], ["Ba", 0.0621, 0.7397, 0.8163], ["O", 0.1382, 0.7877, 0.5715], ["O", 0.5989, 0.9347, 0.7285], ["Ba", 0.1197, 0.2756, 0.6849], ["O", 0.1087, 0.0818, 0.7142], ["Ba", 0.3911, 0.523, 0.6028], ["N", 0.1671, 0.2067, 0.9024], ["Ba", 0.6542, 0.1546, 0.8898], ["O", 0.1801, 0.828, 0.9621], ["Ba", 0.8399, 0.1785, 0.9452], ["O", 0.0886, 0.7868, 0.6887], ["N", 0.338, 0.7067, 0.5709], ["Si", 0.2097, 0.6305, 0.7743], ["Ba", 0.7647, 0.8377, 0.8737], ["O", 0.5478, 0.1165, 0.7033], ["Ba", 0.9974, 0.3254, 0.6095], ["O", 0.6927, 0.7709, 0.7702], ["Ba", 0.0503, 0.3815, 0.8513], ["Si", 0.6804, 0.1641, 0.5814], ["O", 0.6436, 0.9888, 0.8462], ["Ba", 0.8569, 0.7162, 0.6721], ["O", 0.628, 0.8204, 0.5701], ["O", 0.8378, 0.7272, 0.9616], ["O", 0.0898, 0.6411, 0.865], ["O", 0.9086, 0.1744, 0.6516], ["Ba", 0.2889, 0.0309, 0.6916], ["Si", 0.152, 0.1642, 0.5818], ["O", 0.9472, 0.7725, 0.8582], ["O", 0.5947, 0.4947, 0.7684], ["Ba", 0.7651, 0.5527, 0.5979], ["Ba", 0.0551, 0.9511, 0.9413], ["O", 0.1669, 0.6591, 0.6133], ["Ba", 0.9824, 0.3057, 0.7589], ["O", 0.6499, 0.9752, 0.6586], ["O", 0.7093, 0.2046, 0.6113], ["O", 0.1637, 0.314, 0.5712], ["Si", 0.6964, 0.1264, 0.8275], ["Ba", 0.3903, 0.757, 0.8691], ["N", 0.711, 0.2114, 0.7468], ["Ba", 0.9479, 0.0015, 0.8096], ["O", 0.9779, 0.0934, 0.8632], ["Ba", 0.5445, 0.9283, 0.7754], ["O", 0.5306, 0.2894, 0.9209], ["O", 0.3733, 0.0244, 0.6447], ["N", 0.3347, 0.1647, 0.9611], ["O", 0.9786, 0.4578, 0.9612], ["Si", 0.4655, 0.4322, 0.6593], ["Ba", 0.4923, 0.566, 0.813], ["Si", 0.4996, 0.8406, 0.5823], ["O", 0.4328, 0.9306, 0.9042], ["O", 0.508, 0.8086, 0.6121], ["Ba", 0.2412, 0.3483, 0.9447], ["O", 0.3535, 0.6619, 0.9614], ["Ba", 0.4369, 0.9805, 0.9495], ["O", 0.3203, 0.5068, 0.8475], ["Si", 0.7106, 0.4048, 0.8515], ["Si", 0.4953, 0.2973, 0.9515], ["N", 0.575, 0.4539, 0.6362], ["Si", 0.6689, 0.1039, 0.7206], ["Ba", 0.3733, 0.1609, 0.7995], ["O", 0.1705, 0.5819, 0.7439], ["O", 0.8562, 0.9408, 0.676], ["O", 0.2413, 0.7915, 0.7766], ["Ba", 0.4155, 0.5869, 0.7364], ["O", 0.0456, 0.5187, 0.5711], ["N", 0.8121, 0.1427, 0.7003], ["Ba", 0.3891, 0.8063, 0.6531], ["O", 0.5685, 0.1059, 0.8084], ["O", 0.9389, 0.2572, 0.8974], ["Ba", 0.7914, 0.5186, 0.9352], ["O", 0.9999, 0.0304, 0.5717], ["Si", 0.8023, 0.0537, 0.6729], ["Ba", 0.1371, 0.9044, 0.6157], ["O", 0.5504, 0.5046, 0.572], ["N", 0.7525, 0.2809, 0.8442], ["O", 0.5293, 0.668, 0.8937], ["N", 0.5923, 0.4146, 0.8337], ["O", 0.6688, 0.9428, 0.9689], ["N", 0.0114, 0.1652, 0.976], ["Ba", 0.8379, 0.9351, 0.7285], ["O", 0.8275, 0.1555, 0.8081], ["Si", 0.9574, 0.6557, 0.8769], ["O", 0.3561, 0.6307, 0.7798]]}, "structure_after_r2scan": {"lattice_angstrom": [[9.567, 5.524, 0.0], [-9.567, 5.524, 0.0], [0.0, 0.0, 52.32]], "sites_fractional": [["Ga", 0.0063, 0.5011, 0.5365], ["Ga", 0.1683, 0.8326, 0.5372], ["Ga", 0.9994, 0.0042, 0.5368], ["Ga", 0.1679, 0.333, 0.5363], ["Ga", 0.3354, 0.6707, 0.5358], ["Ga", 0.3267, 0.1633, 0.5389], ["Ga", 0.5061, 0.4977, 0.5389], ["Ga", 0.6633, 0.8338, 0.5358], ["Ga", 0.5015, 0.001, 0.537], ["Ga", 0.6612, 0.3266, 0.5357], ["Ga", 0.8336, 0.6679, 0.5294], ["Ga", 0.8349, 0.1666, 0.5355], ["N", 0.1665, 0.6673, 0.5231], ["N", 0.3332, 0.9991, 0.5251], ["N", 0.1642, 0.1667, 0.5232], ["N", 0.338, 0.5015, 0.5256], ["N", 0.5, 0.8356, 0.5229], ["N", 0.4971, 0.3294, 0.5246], ["N", 0.6664, 0.6678, 0.5237], ["N", 0.8318, 0.9985, 0.5241], ["N", 0.6677, 0.1654, 0.5231], ["N", 0.834, 0.4983, 0.5254], ["N", 0.0023, 0.8366, 0.5248], ["N", 0.0014, 0.3342, 0.5241], ["Ga", 0.1672, 0.6672, 0.4865], ["Ga", 0.3341, 0.0007, 0.4875], ["Ga", 0.1672, 0.1672, 0.4867], ["Ga", 0.3341, 0.5001, 0.4875], ["Ga", 0.4996, 0.8343, 0.4864], ["Ga", 0.4983, 0.3322, 0.4874], ["Ga", 0.6639, 0.6665, 0.4861], ["Ga", 0.8332, 0.9999, 0.4868], ["Ga", 0.6662, 0.1654, 0.4864], ["Ga", 0.8335, 0.4975, 0.4863], ["Ga", 0.003, 0.8365, 0.4863], ["Ga", 0.0007, 0.3331, 0.4867], ["N", 0.0, 0.5, 0.4744], ["N", 0.1667, 0.8333, 0.4744], ["N", 0.0, 0.0, 0.4744], ["N", 0.1667, 0.3333, 0.4744], ["N", 0.3333, 0.6667, 0.4744], ["N", 0.3333, 0.1667, 0.4744], ["N", 0.5, 0.5, 0.4744], ["N", 0.6667, 0.8333, 0.4744], ["N", 0.5, 0.0, 0.4744], ["N", 0.6667, 0.3333, 0.4744], ["N", 0.8333, 0.6667, 0.4744], ["N", 0.8333, 0.1667, 0.4744], ["Ga", 0.0, 0.5, 0.437], ["Ga", 0.1667, 0.8333, 0.437], ["Ga", 0.0, 0.0, 0.437], ["Ga", 0.1667, 0.3333, 0.437], ["Ga", 0.3333, 0.6667, 0.437], ["Ga", 0.3333, 0.1667, 0.437], ["Ga", 0.5, 0.5, 0.437], ["Ga", 0.6667, 0.8333, 0.437], ["Ga", 0.5, 0.0, 0.437], ["Ga", 0.6667, 0.3333, 0.437], ["Ga", 0.8333, 0.6667, 0.437], ["Ga", 0.8333, 0.1667, 0.437], ["N", 0.1667, 0.6667, 0.4248], ["N", 0.3333, 1.0, 0.4248], ["N", 0.1667, 0.1667, 0.4248], ["N", 0.3333, 0.5, 0.4248], ["N", 0.5, 0.8333, 0.4248], ["N", 0.5, 0.3333, 0.4248], ["N", 0.6667, 0.6667, 0.4248], ["N", 0.8333, 1.0, 0.4248], ["N", 0.6667, 0.1667, 0.4248], ["N", 0.8333, 0.5, 0.4248], ["N", 0.0, 0.8333, 0.4248], ["N", 1.0, 0.3333, 0.4248], ["Ga", 0.1667, 0.6667, 0.3873], ["Ga", 0.3333, 1.0, 0.3873], ["Ga", 0.1667, 0.1667, 0.3873], ["Ga", 0.3333, 0.5, 0.3873], ["Ga", 0.5, 0.8333, 0.3873], ["Ga", 0.5, 0.3333, 0.3873], ["Ga", 0.6667, 0.6667, 0.3873], ["Ga", 0.8333, 1.0, 0.3873], ["Ga", 0.6667, 0.1667, 0.3873], ["Ga", 0.8333, 0.5, 0.3873], ["Ga", 0.0, 0.8333, 0.3873], ["Ga", 1.0, 0.3333, 0.3873], ["N", 0.0, 0.5, 0.3751], ["N", 0.1667, 0.8333, 0.3751], ["N", 0.0, 0.0, 0.3751], ["N", 0.1667, 0.3333, 0.3751], ["N", 0.3333, 0.6667, 0.3751], ["N", 0.3333, 0.1667, 0.3751], ["N", 0.5, 0.5, 0.3751], ["N", 0.6667, 0.8333, 0.3751], ["N", 0.5, 0.0, 0.3751], ["N", 0.6667, 0.3333, 0.3751], ["N", 0.8333, 0.6667, 0.3751], ["N", 0.8333, 0.1667, 0.3751], ["Ga", 0.0, 0.5, 0.3377], ["Ga", 0.1667, 0.8333, 0.3377], ["Ga", 0.0, 0.0, 0.3377], ["Ga", 0.1667, 0.3333, 0.3377], ["Ga", 0.3333, 0.6667, 0.3377], ["Ga", 0.3333, 0.1667, 0.3377], ["Ga", 0.5, 0.5, 0.3377], ["Ga", 0.6667, 0.8333, 0.3377], ["Ga", 0.5, 0.0, 0.3377], ["Ga", 0.6667, 0.3333, 0.3377], ["Ga", 0.8333, 0.6667, 0.3377], ["Ga", 0.8333, 0.1667, 0.3377], ["N", 0.1667, 0.6667, 0.3255], ["N", 0.3333, 1.0, 0.3255], ["N", 0.1667, 0.1667, 0.3255], ["N", 0.3333, 0.5, 0.3255], ["N", 0.5, 0.8333, 0.3255], ["N", 0.5, 0.3333, 0.3255], ["N", 0.6667, 0.6667, 0.3255], ["N", 0.8333, 1.0, 0.3255], ["N", 0.6667, 0.1667, 0.3255], ["N", 0.8333, 0.5, 0.3255], ["N", 0.0, 0.8333, 0.3255], ["N", 1.0, 0.3333, 0.3255], ["H", 0.3333, 1.0, 0.306], ["H", 0.1667, 0.1667, 0.306], ["H", 0.3333, 0.5, 0.306], ["H", 0.5, 0.8333, 0.306], ["H", 0.6667, 0.6667, 0.306], ["H", 0.6667, 0.1667, 0.306], ["H", 0.8333, 0.5, 0.306], ["H", 0.0, 0.8333, 0.306], ["H", 1.0, 0.3333, 0.306], ["Ga", 0.994, 0.5001, 0.9977], ["Ga", 0.1694, 0.8337, 0.9972], ["Ga", 0.0027, 0.0192, 0.0016], ["Ga", 0.1481, 0.3135, 0.0022], ["Ga", 0.3262, 0.6576, 0.9972], ["Ga", 0.3372, 0.167, 0.9982], ["Ga", 0.501, 0.493, 0.996], ["Ga", 0.6605, 0.8471, 0.0015], ["Ga", 0.5187, 0.9963, 0.0034], ["Ga", 0.6659, 0.3318, 0.0004], ["Ga", 0.8318, 0.6865, 0.9968], ["Ga", 0.8533, 0.1643, 0.0031], ["N", 0.163, 0.6647, 0.0105], ["N", 0.3447, 0.9995, 0.0101], ["N", 0.1773, 0.1654, 0.0147], ["N", 0.3271, 0.489, 0.0094], ["N", 0.4862, 0.8189, 0.0144], ["N", 0.5019, 0.3324, 0.0126], ["N", 0.6587, 0.6716, 0.0102], ["N", 0.8297, 0.9926, 0.0156], ["N", 0.6808, 0.1708, 0.0122], ["N", 0.8301, 0.5098, 0.0097], ["N", 0.0061, 0.8449, 0.0103], ["N", 0.9999, 0.3435, 0.0144], ["Ga", 0.1666, 0.6662, 0.0482], ["Ga", 0.3335, 0.0, 0.0485], ["Ga", 0.1687, 0.1666, 0.0508], ["Ga", 0.3335, 0.4989, 0.0479], ["Ga", 0.4976, 0.8303, 0.0508], ["Ga", 0.4993, 0.3335, 0.0492], ["Ga", 0.6651, 0.6665, 0.0482], ["Ga", 0.8328, 0.9984, 0.0516], ["Ga", 0.6689, 0.1685, 0.05], ["Ga", 0.8336, 0.5023, 0.0481], ["Ga", 0.0009, 0.8347, 0.0484], ["Ga", 0.0006, 0.3361, 0.0507], ["N", 0.0, 0.5, 0.0619], ["N", 0.1667, 0.8333, 0.0619], ["N", 0.0, 0.0, 0.0619], ["N", 0.1667, 0.3333, 0.0619], ["N", 0.3333, 0.6667, 0.0619], ["N", 0.3333, 0.1667, 0.0619], ["N", 0.5, 0.5, 0.0619], ["N", 0.6667, 0.8333, 0.0619], ["N", 0.5, 0.0, 0.0619], ["N", 0.6667, 0.3333, 0.0619], ["N", 0.8333, 0.6667, 0.0619], ["N", 0.8333, 0.1667, 0.0619], ["Ga", 0.0, 0.5, 0.0993], ["Ga", 0.1667, 0.8333, 0.0993], ["Ga", 0.0, 0.0, 0.0993], ["Ga", 0.1667, 0.3333, 0.0993], ["Ga", 0.3333, 0.6667, 0.0993], ["Ga", 0.3333, 0.1667, 0.0993], ["Ga", 0.5, 0.5, 0.0993], ["Ga", 0.6667, 0.8333, 0.0993], ["Ga", 0.5, 0.0, 0.0993], ["Ga", 0.6667, 0.3333, 0.0993], ["Ga", 0.8333, 0.6667, 0.0993], ["Ga", 0.8333, 0.1667, 0.0993], ["N", 0.1667, 0.6667, 0.1115], ["N", 0.3333, 1.0, 0.1115], ["N", 0.1667, 0.1667, 0.1115], ["N", 0.3333, 0.5, 0.1115], ["N", 0.5, 0.8333, 0.1115], ["N", 0.5, 0.3333, 0.1115], ["N", 0.6667, 0.6667, 0.1115], ["N", 0.8333, 1.0, 0.1115], ["N", 0.6667, 0.1667, 0.1115], ["N", 0.8333, 0.5, 0.1115], ["N", 0.0, 0.8333, 0.1115], ["N", 1.0, 0.3333, 0.1115], ["Ga", 0.1667, 0.6667, 0.1489], ["Ga", 0.3333, 1.0, 0.1489], ["Ga", 0.1667, 0.1667, 0.1489], ["Ga", 0.3333, 0.5, 0.1489], ["Ga", 0.5, 0.8333, 0.1489], ["Ga", 0.5, 0.3333, 0.1489], ["Ga", 0.6667, 0.6667, 0.1489], ["Ga", 0.8333, 1.0, 0.1489], ["Ga", 0.6667, 0.1667, 0.1489], ["Ga", 0.8333, 0.5, 0.1489], ["Ga", 0.0, 0.8333, 0.1489], ["Ga", 1.0, 0.3333, 0.1489], ["N", 0.0, 0.5, 0.1612], ["N", 0.1667, 0.8333, 0.1612], ["N", 0.0, 0.0, 0.1612], ["N", 0.1667, 0.3333, 0.1612], ["N", 0.3333, 0.6667, 0.1612], ["N", 0.3333, 0.1667, 0.1612], ["N", 0.5, 0.5, 0.1612], ["N", 0.6667, 0.8333, 0.1612], ["N", 0.5, 0.0, 0.1612], ["N", 0.6667, 0.3333, 0.1612], ["N", 0.8333, 0.6667, 0.1612], ["N", 0.8333, 0.1667, 0.1612], ["Ga", 0.0, 0.5, 0.1986], ["Ga", 0.1667, 0.8333, 0.1986], ["Ga", 0.0, 0.0, 0.1986], ["Ga", 0.1667, 0.3333, 0.1986], ["Ga", 0.3333, 0.6667, 0.1986], ["Ga", 0.3333, 0.1667, 0.1986], ["Ga", 0.5, 0.5, 0.1986], ["Ga", 0.6667, 0.8333, 0.1986], ["Ga", 0.5, 0.0, 0.1986], ["Ga", 0.6667, 0.3333, 0.1986], ["Ga", 0.8333, 0.6667, 0.1986], ["Ga", 0.8333, 0.1667, 0.1986], ["N", 0.1667, 0.6667, 0.2108], ["N", 0.3333, 1.0, 0.2108], ["N", 0.1667, 0.1667, 0.2108], ["N", 0.3333, 0.5, 0.2108], ["N", 0.5, 0.8333, 0.2108], ["N", 0.5, 0.3333, 0.2108], ["N", 0.6667, 0.6667, 0.2108], ["N", 0.8333, 1.0, 0.2108], ["N", 0.6667, 0.1667, 0.2108], ["N", 0.8333, 0.5, 0.2108], ["N", 0.0, 0.8333, 0.2108], ["N", 1.0, 0.3333, 0.2108], ["H", 0.3333, 1.0, 0.2303], ["H", 0.1667, 0.1667, 0.2303], ["H", 0.3333, 0.5, 0.2303], ["H", 0.5, 0.8333, 0.2303], ["H", 0.6667, 0.6667, 0.2303], ["H", 0.6667, 0.1667, 0.2303], ["H", 0.8333, 0.5, 0.2303], ["H", 0.0, 0.8333, 0.2303], ["H", 1.0, 0.3333, 0.2303], ["N", 0.5331, 0.0072, 0.574], ["Ba", 0.7939, 0.9471, 0.6175], ["N", 0.1816, 0.0361, 0.8284], ["O", 0.8609, 0.6792, 0.7776], ["O", 0.8706, 0.7682, 0.6262], ["O", 0.753, 0.675, 0.7316], ["Si", 0.1772, 0.1835, 0.7455], ["O", 0.4052, 0.3245, 0.6844], ["N", 0.2847, 0.1472, 0.5733], ["O", 0.6286, 0.2886, 0.9654], ["O", 0.2128, 0.3412, 0.7355], ["N", 0.7924, 0.5237, 0.88], ["O", 0.3166, 0.1809, 0.7541], ["Ba", 0.4284, 0.4474, 0.8809], ["Si", 0.0216, 0.1945, 0.896], ["Ba", 0.1467, 0.6351, 0.9313], ["O", 0.0541, 0.1327, 0.7674], ["O", 0.8252, 0.175, 0.571], ["Ba", 0.055, 0.76, 0.74], ["O", 0.1309, 0.168, 0.6133], ["O", 0.883, 0.059, 0.9116], ["Ba", 0.5852, 0.7325, 0.9434], ["O", 0.0704, 0.5387, 0.7971], ["O", 0.6632, 0.2946, 0.5705], ["Ba", 0.4482, 0.1951, 0.6095], ["Ba", 0.7498, 0.3993, 0.7922], ["Ba", 0.6486, 0.2118, 0.6617], ["Si", 0.7217, 0.6614, 0.763], ["Si", 0.1752, 0.67, 0.5831], ["N", 0.5195, 0.4707, 0.9597], ["O", 0.3439, 0.4846, 0.6553], ["Ba", 0.1977, 0.015, 0.8768], ["Ba", 0.5469, 0.3341, 0.7308], ["O", 0.993, 0.7468, 0.9076], ["Ba", 0.0536, 0.7751, 0.8181], ["O", 0.1411, 0.7909, 0.5722], ["O", 0.5854, 0.943, 0.731], ["Ba", 0.1171, 0.2673, 0.6879], ["O", 0.1081, 0.081, 0.7204], ["Ba", 0.3876, 0.5192, 0.6029], ["N", 0.1764, 0.2081, 0.9038], ["Ba", 0.6443, 0.1781, 0.891], ["O", 0.1729, 0.8322, 0.9619], ["Ba", 0.8424, 0.2106, 0.9458], ["O", 0.0737, 0.786, 0.6911], ["N", 0.338, 0.7064, 0.5716], ["Si", 0.2015, 0.6455, 0.7789], ["Ba", 0.7644, 0.8875, 0.8758], ["O", 0.5366, 0.1232, 0.7045], ["Ba", 0.9962, 0.3293, 0.6112], ["O", 0.6786, 0.7776, 0.7718], ["Ba", 0.0498, 0.4227, 0.8491], ["Si", 0.6812, 0.1644, 0.5819], ["O", 0.6509, 0.0172, 0.8473], ["Ba", 0.8438, 0.7267, 0.6765], ["O", 0.6286, 0.8214, 0.5704], ["O", 0.8306, 0.7422, 0.9633], ["O", 0.0795, 0.6729, 0.8655], ["O", 0.9014, 0.1881, 0.6537], ["Ba", 0.2767, 0.0287, 0.6918], ["Si", 0.1477, 0.1623, 0.5825], ["O", 0.9278, 0.7974, 0.8611], ["O", 0.5865, 0.5063, 0.7695], ["Ba", 0.7543, 0.5476, 0.6013], ["Ba", 0.0476, 0.9603, 0.9412], ["O", 0.1654, 0.6579, 0.6138], ["Ba", 0.9775, 0.3221, 0.7611], ["O", 0.6527, 0.9675, 0.6606], ["O", 0.7076, 0.2004, 0.612], ["O", 0.1581, 0.3119, 0.5719], ["Si", 0.7014, 0.1574, 0.8293], ["Ba", 0.386, 0.7857, 0.8663], ["N", 0.7001, 0.2214, 0.7484], ["Ba", 0.9716, 0.0558, 0.8182], ["O", 0.9785, 0.1615, 0.8653], ["Ba", 0.5296, 0.9493, 0.7775], ["O", 0.5326, 0.2985, 0.9219], ["O", 0.3605, 0.0144, 0.6455], ["N", 0.3355, 0.174, 0.9619], ["O", 0.9727, 0.4695, 0.9626], ["Si", 0.4449, 0.4196, 0.6593], ["Ba", 0.5092, 0.602, 0.8138], ["Si", 0.5003, 0.8407, 0.5826], ["O", 0.4068, 0.9677, 0.8984], ["O", 0.5102, 0.8101, 0.6124], ["Ba", 0.2374, 0.3534, 0.9442], ["O", 0.3397, 0.6581, 0.9618], ["Ba", 0.4178, 0.9926, 0.9458], ["O", 0.3274, 0.5412, 0.8486], ["Si", 0.7087, 0.4313, 0.8538], ["Si", 0.4957, 0.308, 0.9522], ["N", 0.5623, 0.4378, 0.6381], ["Si", 0.6572, 0.1114, 0.7223], ["Ba", 0.3797, 0.1964, 0.8041], ["O", 0.159, 0.593, 0.7488], ["O", 0.8818, 0.972, 0.6797], ["O", 0.2331, 0.8067, 0.7805], ["Ba", 0.4078, 0.6039, 0.7403], ["O", 0.0459, 0.5205, 0.5715], ["N", 0.7987, 0.1467, 0.7022], ["Ba", 0.3888, 0.8037, 0.653], ["O", 0.5724, 0.1338, 0.8105], ["O", 0.0115, 0.335, 0.906], ["Ba", 0.7865, 0.5361, 0.9357], ["O", 0.999, 0.0257, 0.572], ["Si", 0.8033, 0.0626, 0.6751], ["Ba", 0.1237, 0.8982, 0.617], ["O", 0.5525, 0.5076, 0.5725], ["N", 0.7491, 0.3055, 0.8476], ["O", 0.5278, 0.7104, 0.8959], ["N", 0.5862, 0.4399, 0.8372], ["O", 0.6313, 0.9564, 0.9732], ["N", 0.003, 0.1665, 0.9767], ["Ba", 0.8329, 0.9541, 0.733], ["O", 0.8364, 0.1983, 0.8105], ["Si", 0.9461, 0.682, 0.8784], ["O", 0.3495, 0.6484, 0.784]]}, "definitions": "The barrier for holes is the channel's valence edge less the insulator's, and that for electrons is the insulator's conduction edge less the channel's. By our own rule, the glass's valence edge passes over one filled level for every 20 anions, which in oxides usually puts it 0.2 to 0.7 eV under the highest, and with nitrogen can put it further. Its conduction edge passes over up to as many empty levels that are spread over fewer than ten atoms.", "run_times": ["r²SCAN and HSE06 on the channel's crystal (4 atoms): 11 s on 16 vCPUs (Intel Xeon).", "melt, quench and vibrations of the glass with PET-MAD, 6 runs (94 atoms): 1,918 to 2,191 s each on 4 vCPUs (AMD EPYC).", "r²SCAN relaxation of the glass in the DFT code, 6 runs (94 atoms): 501 to 1,686 s each on 16 vCPUs (AMD EPYC, Intel Xeon).", "levels of the glass in the DFT code, once with HSE06 and twice with dielectric-dependent PBE0, 6 runs (94 atoms): 224 to 385 s each on 16 vCPUs (AMD EPYC, Intel Xeon).", "melt and quench of the insulator on the channel with PET-MAD, 10 runs (285 atoms): 849 to 1,461 s each on 16 vCPUs (AMD EPYC, Intel Xeon).", "r²SCAN relaxation of the stack in the DFT code, 10 runs (375 atoms): 665 to 3,105 s each on 16 vCPUs (AMD EPYC, Intel Xeon)."]}